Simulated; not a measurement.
{"material": "amorphous SiO₂/largely crystalline HfO₂ with an oxide layer of In, at 10.9×10¹⁴ cations/cm²", "family": "thinner and thicker dipole layers between amorphous silica and largely crystalline hafnia", "design": {"dopant": "In", "codopant": null, "share": 50, "cations": 12}, "added_cations_1e14_per_cm2": {"In": 10.88}, "method": "Learned potentials made this structure. NEP89 quenched the two films, and PET-MAD relaxed them, and then, with every mass set to 25 u, melted the middle of the stack at 5000 K, held it at 3200 K for 4.5 ps, cooled it to 1400 K in 9 ps and then to 100 K, and relaxed it. r²SCAN at 500 eV (PAW, Γ point, dipole correction) then relaxed it for up to 12 steps, towards 0.12 eV/Å. Atoms tagged 0 stayed where the potentials put them, and those tagged 2 moved as one body. The undoped stacks' and crystalline oxides' values were calculated beforehand in the DFT code, with the same PAW files. A threshold shift is the vacuum step of a blank, which is the same stack with a layer of HfO₂, less this stack's. The blank's layer has as many cations as this one. What HSE06 adds to the blank is taken from a blank with eight. No cell was tested for whether bonds still join the silica to the hafnia.", "check_against_measurements": "At this dose the method failed its check. With La, Al and Y, mean shifts from the blank were 0.37 V off, where predicting no shift gives 0.29, though the three came out in the measured order. From the stack with no layer, which wasn't the check's zero, they were 0.20 V off. The measured values were interpolated or scaled from other doses, and the other elements and quantities are unchecked at this one. No measured shift was compared for In.", "limits": "There is no silicon channel, gate metal or fixed charge, and the layer was put at the interface by hand. The potentials have no explicit long-range electrostatics. PET-MAD's energies favour large dipoles more than r²SCAN's do, so it probably exaggerates differences between layers. The slab's free faces can set its gap. The melt's height is fixed by an assumed volume for each oxide, which the added thickness mostly repeats.", "note": "This is one small glass. Its step scatters from glass to glass by 0.6 to 1.2 V, depending on the layer, so only the mean of many is a prediction. A state's shares are as the DFT code divides it among the atoms, and another division would give other shares.", "zero_of_the_shifts": "The blank only adds HfO₂ to HfO₂, which should shift nothing, yet its vacuum step lies 0.41 ± 0.05 V from that of the stack with no layer, for an unknown cause. So the zero of these shifts is unsure by about that much, and those from the blank were mostly more negative than the measured ones. This layer's mean shift is negative from the blank and positive from the stack with no layer, so the calculation doesn't show which way it moves a threshold.", "threshold_shift_of_all_cells_V": {"mean": -0.212, "standard_error": 0.07, "cells": 126, "mean_from_the_stack_with_no_layer": 0.197}, "r2SCAN": {"vacuum_step_hafnia_less_silica_eV": -0.354, "slab_gap_eV": 2.172, "highest_filled_state_shares": {"Si": 0.0, "O": 0.95, "Hf": 0.03, "In": 0.02}, "lowest_empty_state_shares": {"Si": 0.03, "O": 0.58, "Hf": 0.03, "In": 0.37}, "threshold_shift_V": -1.259, "largest_force_left_eV_per_angstrom": 0.074, "dopants": {"In": {"effective_coordination_number": 4.72, "oxygen_bond_angstrom": 2.126, "share_of_its_oxygens_on_Si": 0.24, "share_of_its_oxygens_on_Hf": 0.68}}, "Si_O_Si_bridges": 44, "oxygens_on_one_Si": 8, "O_O_bonds": 0}, "structure_from_the_learned_potentials": {"cell_angstrom": [10.5, 10.5, 30.0], "elements": "Si O Si O O Si Si O Si O O O O Si O Si O O O O Si O Si O O Si Si Si O O O O Si O O Si O O O Si O O O Si O Si O O O O O O O Si Si O O O O O O O Si Si Si O Si O O Si O O Hf Hf Hf Hf Hf O O O Hf Hf O Hf Hf O O O O O O Hf O O O O O O Hf Hf O Hf O O O O O O Hf O O O Hf O Hf O Hf Hf O O O O O Hf O Hf O O O O O Hf Hf O Hf Hf O O O O O O O O In In O In O O O O In O O O In In In In O In O O In In In O O O O O O O", "tags": "111100101001000000000101111000010101001010100010101100110001111111110011222122222111221121121212111112121112121222121121221212121221122121112122111111111111111111111111111111", "positions_angstrom": [[7.227, 4.823, 8.942], [5.821, 0.139, 12.563], [2.672, 1.789, 10.623], [0.389, 8.664, 12.893], [0.617, 8.298, 5.624], [5.634, 7.336, 8.304], [9.414, 2.111, 12.945], [6.863, 6.361, 8.754], [9.999, 9.774, 11.978], [8.092, 10.269, 7.7], [0.619, 5.64, 5.759], [4.812, 7.736, 9.617], [3.835, 1.949, 5.133], [0.667, 4.243, 6.589], [4.625, 6.351, 7.478], [8.202, 0.136, 6.105], [4.425, 3.103, 7.375], [7.179, 9.641, 5.294], [0.771, 4.534, 8.188], [8.822, 2.155, 8.334], [4.677, 1.736, 8.213], [5.947, 4.163, 9.682], [8.435, 2.931, 6.967], [2.356, 8.898, 9.364], [7.014, 4.633, 12.124], [2.794, 4.699, 11.24], [4.158, 10.458, 12.313], [1.352, 7.004, 6.22], [7.817, 1.752, 5.983], [5.42, 7.312, 5.132], [9.778, 3.491, 6.267], [10.429, 9.539, 10.397], [3.579, 0.453, 5.776], [7.882, 1.529, 12.945], [2.006, 3.444, 6.157], [3.558, 8.453, 10.319], [9.753, 10.49, 5.625], [1.272, 7.04, 7.853], [2.881, 7.693, 11.558], [5.799, 8.831, 5.698], [4.249, 9.8, 10.86], [2.869, 7.014, 5.671], [3.182, 1.215, 12.094], [7.788, 0.97, 8.748], [6.238, 1.427, 8.537], [0.658, 9.84, 6.121], [8.47, 4.745, 9.974], [2.009, 0.063, 5.567], [0.153, 6.414, 10.043], [0.725, 9.852, 7.73], [7.73, 0.67, 10.391], [8.519, 9.304, 12.477], [3.978, 0.544, 7.354], [3.627, 3.347, 5.979], [8.618, 4.734, 11.612], [1.583, 0.89, 9.842], [5.976, 8.555, 7.291], [4.214, 4.76, 5.38], [7.401, 4.099, 7.49], [2.141, 5.47, 12.546], [9.262, 5.955, 12.433], [3.925, 1.932, 9.626], [5.8, 3.94, 11.268], [1.204, 5.879, 8.996], [6.906, 1.127, 11.748], [5.892, 2.348, 11.474], [1.109, 9.925, 9.308], [9.43, 3.338, 11.881], [4.566, 9.791, 5.215], [4.319, 6.324, 5.876], [10.32, 0.828, 12.428], [2.59, 5.51, 9.834], [6.859, 4.369, 23.336], [9.447, 2.616, 24.435], [4.196, 9.618, 24.427], [2.901, 5.901, 16.985], [9.449, 9.616, 24.432], [8.3, 0.87, 24.86], [5.45, 6.117, 22.852], [2.728, 6.118, 23.047], [1.613, 4.369, 23.339], [2.721, 4.202, 19.65], [3.557, 9.86, 19.715], [10.303, 2.633, 20.73], [9.446, 6.115, 24.434], [5.49, 4.372, 24.811], [9.326, 4.551, 20.856], [1.35, 4.234, 21.225], [0.24, 7.871, 24.801], [6.64, 7.888, 21.197], [5.083, 9.451, 16.17], [1.613, 7.869, 23.331], [9.344, 7.991, 20.708], [8.298, 4.369, 24.863], [6.661, 6.129, 19.123], [0.239, 4.364, 24.809], [4.197, 7.723, 21.008], [3.206, 3.874, 17.577], [10.267, 9.773, 20.889], [2.308, 0.786, 19.222], [6.192, 9.273, 18.905], [6.862, 7.864, 23.333], [4.171, 4.361, 21.031], [2.726, 2.621, 23.051], [6.13, 0.852, 21.101], [2.11, 3.249, 11.017], [7.615, 9.604, 15.279], [0.201, 2.611, 22.853], [5.443, 2.719, 20.684], [7.98, 6.115, 23.041], [6.2, 3.389, 18.875], [5.447, 2.627, 22.851], [6.863, 0.869, 23.333], [2.726, 9.62, 23.039], [10.4, 10.025, 17.208], [5.489, 0.87, 24.8], [7.987, 4.471, 19.267], [5.314, 9.466, 20.722], [8.3, 7.862, 24.86], [9.812, 1.358, 16.761], [7.975, 2.621, 23.046], [3.049, 7.873, 24.858], [8.689, 4.278, 17.04], [4.196, 2.62, 24.437], [1.377, 0.875, 21.094], [1.61, 0.869, 23.333], [0.635, 9.891, 19.077], [3.049, 0.867, 24.858], [9.245, 0.904, 21.016], [0.198, 9.62, 22.847], [5.49, 7.869, 24.804], [6.779, 10.087, 17.132], [5.311, 6.066, 20.645], [3.049, 4.372, 24.868], [4.198, 6.119, 24.437], [0.012, 6.195, 20.652], [5.449, 9.615, 22.844], [6.624, 1.5, 16.883], [3.882, 5.915, 19.03], [6.726, 4.346, 21.155], [0.205, 6.114, 22.854], [10.396, 8.401, 15.991], [0.24, 0.864, 24.807], [7.972, 9.616, 23.051], [3.049, 9.119, 16.16], [6.46, 5.72, 14.935], [9.629, 2.646, 14.432], [2.665, 7.769, 19.662], [0.961, 5.059, 16.598], [3.843, 9.524, 13.607], [3.714, 2.188, 19.723], [1.203, 2.658, 19.066], [0.052, 3.25, 17.406], [2.757, 7.224, 15.233], [1.29, 7.9, 21.2], [2.482, 7.794, 17.656], [5.239, 3.615, 17.052], [5.914, 9.169, 14.219], [8.105, 2.541, 15.808], [3.528, 7.029, 13.376], [8.262, 6.703, 15.282], [9.09, 8.368, 14.292], [9.259, 6.231, 18.786], [4.763, 5.59, 16.226], [9.742, 6.253, 16.704], [0.591, 6.819, 11.931], [7.814, 7.865, 19.322], [1.406, 5.84, 19.258], [5.593, 7.17, 13.697], [2.0, 0.163, 17.117], [8.591, 9.382, 17.925], [4.365, 4.56, 11.71], [9.114, 2.798, 19.103], [6.418, 3.696, 15.295]]}, "structure_after_r2SCAN": {"cell_angstrom": [10.5, 10.5, 30.0], "elements": "Si O Si O O Si Si O Si O O O O Si O Si O O O O Si O Si O O Si Si Si O O O O Si O O Si O O O Si O O O Si O Si O O O O O O O Si Si O O O O O O O Si Si Si O Si O O Si O O Hf Hf Hf Hf Hf O O O Hf Hf O Hf Hf O O O O O O Hf O O O O O O Hf Hf O Hf O O O O O O Hf O O O Hf O Hf O Hf Hf O O O O O Hf O Hf O O O O O Hf Hf O Hf Hf O O O O O O O O In In O In O O O O In O O O In In In In O In O O In In In O O O O O O O", "tags": "111100101001000000000101111000010101001010100010101100110001111111110011222122222111221121121212111112121112121222121121221212121221122121112122111111111111111111111111111111", "positions_angstrom": [[7.265, 4.839, 8.929], [5.923, 0.11, 12.509], [2.739, 1.699, 10.649], [0.472, 8.666, 12.746], [0.617, 8.298, 5.624], [5.634, 7.336, 8.304], [9.562, 2.072, 12.777], [6.863, 6.361, 8.754], [10.003, 9.703, 11.841], [8.092, 10.269, 7.7], [0.619, 5.64, 5.759], [4.845, 7.738, 9.627], [3.835, 1.949, 5.133], [0.667, 4.243, 6.589], [4.625, 6.351, 7.478], [8.202, 0.136, 6.105], [4.425, 3.103, 7.375], [7.179, 9.641, 5.294], [0.771, 4.534, 8.188], [8.822, 2.155, 8.334], [4.677, 1.736, 8.213], [6.028, 4.128, 9.69], [8.435, 2.931, 6.967], [2.367, 8.822, 9.398], [7.137, 4.639, 12.097], [2.856, 4.611, 11.171], [4.246, 10.424, 12.355], [1.352, 7.004, 6.22], [7.817, 1.752, 5.983], [5.42, 7.312, 5.132], [9.778, 3.491, 6.267], [10.392, 9.474, 10.264], [3.579, 0.453, 5.776], [8.019, 1.501, 12.913], [2.006, 3.444, 6.157], [3.588, 8.419, 10.35], [9.753, 10.49, 5.625], [1.272, 7.04, 7.853], [3.0, 7.599, 11.596], [5.799, 8.831, 5.698], [4.249, 9.776, 10.892], [2.869, 7.014, 5.671], [3.265, 1.186, 12.134], [7.788, 0.97, 8.748], [6.238, 1.427, 8.537], [0.658, 9.84, 6.121], [8.537, 4.807, 9.915], [2.009, 0.063, 5.567], [0.244, 6.393, 10.075], [0.725, 9.852, 7.73], [7.766, 0.676, 10.375], [8.557, 9.192, 12.354], [3.978, 0.544, 7.354], [3.627, 3.347, 5.979], [8.748, 4.722, 11.538], [1.654, 0.8, 9.87], [5.976, 8.555, 7.291], [4.214, 4.76, 5.38], [7.401, 4.099, 7.49], [2.217, 5.33, 12.49], [9.431, 5.879, 12.411], [3.982, 1.889, 9.65], [5.901, 3.937, 11.274], [1.245, 5.864, 8.985], [6.99, 1.132, 11.751], [5.968, 2.359, 11.533], [1.137, 9.868, 9.29], [9.484, 3.27, 11.678], [4.566, 9.791, 5.215], [4.319, 6.324, 5.876], [10.376, 0.756, 12.232], [2.653, 5.441, 9.778], [7.368, 4.183, 23.009], [9.956, 2.43, 24.107], [4.706, 9.432, 24.1], [3.229, 5.734, 16.703], [9.958, 9.429, 24.105], [8.809, 0.683, 24.533], [5.959, 5.931, 22.524], [3.238, 5.932, 22.72], [2.122, 4.183, 23.011], [3.201, 4.008, 19.342], [4.026, 9.696, 19.402], [10.776, 2.459, 20.42], [9.955, 5.928, 24.107], [6.0, 4.186, 24.484], [9.816, 4.381, 20.545], [1.837, 4.058, 20.891], [0.749, 7.685, 24.473], [7.126, 7.719, 20.874], [5.491, 9.204, 15.951], [2.122, 7.683, 23.004], [9.836, 7.816, 20.381], [8.808, 4.183, 24.535], [7.134, 5.964, 18.804], [0.749, 4.178, 24.481], [4.677, 7.536, 20.706], [3.583, 3.681, 17.261], [10.741, 9.603, 20.58], [2.769, 0.612, 18.892], [6.614, 9.054, 18.616], [7.371, 7.678, 23.005], [4.659, 4.172, 20.716], [3.235, 2.435, 22.723], [6.609, 0.669, 20.76], [2.175, 3.17, 10.982], [7.953, 9.532, 15.033], [0.711, 2.425, 22.525], [5.919, 2.535, 20.358], [8.49, 5.929, 22.713], [6.647, 3.251, 18.553], [5.956, 2.441, 22.524], [7.372, 0.683, 23.005], [3.235, 9.433, 22.712], [10.823, 9.855, 16.913], [5.998, 0.684, 24.472], [8.45, 4.304, 18.97], [5.773, 9.289, 20.428], [8.809, 7.676, 24.533], [10.2, 1.172, 16.429], [8.484, 2.434, 22.719], [3.559, 7.686, 24.53], [9.105, 4.11, 16.77], [4.706, 2.434, 24.11], [1.861, 0.683, 20.768], [2.12, 0.682, 23.006], [1.075, 9.735, 18.753], [3.558, 0.681, 24.531], [9.724, 0.733, 20.701], [0.708, 9.434, 22.52], [5.999, 7.683, 24.476], [7.148, 9.938, 16.891], [5.786, 5.882, 20.33], [3.558, 4.186, 24.54], [4.707, 5.933, 24.109], [0.51, 6.014, 20.311], [5.958, 9.428, 22.517], [6.907, 1.346, 16.621], [4.346, 5.728, 18.718], [7.222, 4.155, 20.824], [0.714, 5.928, 22.526], [10.746, 8.185, 15.746], [0.749, 0.678, 24.479], [8.482, 9.43, 22.723], [3.431, 8.972, 15.82], [6.799, 5.534, 14.628], [9.938, 2.643, 14.204], [3.167, 7.611, 19.339], [1.342, 4.868, 16.246], [4.018, 9.483, 13.637], [4.198, 2.007, 19.381], [1.659, 2.459, 18.753], [0.506, 3.053, 17.086], [3.014, 7.031, 14.981], [1.786, 7.698, 20.865], [2.91, 7.654, 17.349], [5.595, 3.411, 16.757], [6.246, 9.018, 13.98], [8.456, 2.382, 15.63], [3.871, 6.65, 13.22], [8.509, 6.579, 15.145], [9.325, 8.222, 14.161], [9.72, 6.063, 18.491], [5.044, 5.376, 15.814], [10.124, 6.048, 16.413], [0.788, 6.78, 11.942], [8.284, 7.701, 19.016], [1.871, 5.623, 18.867], [5.907, 7.045, 13.418], [2.413, 0.026, 16.786], [9.0, 9.27, 17.636], [4.449, 4.574, 11.686], [9.583, 2.628, 18.785], [6.803, 3.526, 15.022]]}, "run_times": ["melt and quench of 2 cells with the learned potential PET-MAD, 64 runs (174 atoms): 3,226 to 5,689 s each on 4 vCPUs (AMD EPYC, Intel Xeon).", "r²SCAN relaxation, 127 runs (174 atoms): 132 to 1,174 s each on 16 vCPUs (AMD EPYC, Intel Xeon).", "HSE06 single point, 4 runs (174 atoms): 539 to 1,012 s each on 16 vCPUs (AMD EPYC, Intel Xeon)."]}